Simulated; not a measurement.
{"formula": "La2PdPtSn4", "space_group": "Pm", "property": "optical response and colour of a metal", "method": {"name": "r²SCAN", "program": "dft", "known_error": "In our tests on 21 metals, its reflectance near 633 nm missed the measured one by 4 percentage points in the median, but by 19 to 28 in copper, TiN and AuAl₂, and in an earlier test by 38 in VN."}, "notes": ["The spectrum is that of independent particles, without local fields or spin–orbit coupling. The free electrons' damping isn't calculated, but taken as 0.1 eV. The transitions between bands are smeared by 0.1 eV, and their lifetimes, which would smooth peaks and dips, are left out.", "A reflectance is a flat surface's at normal incidence, and the colour is that of its mirror reflection in daylight. They and ε are means over polarisations. The film is free-standing and has that mean ε, and the sunlight is AM1.5G. The sphere is far smaller than the wavelength, and a value for a range is a mean over photon energy.", "r²SCAN misplaces the f levels of La, so the transitions from or to them are unreliable.", "The lowest plasmon is taken as the first energy at which ε₁ rises through zero with an ε₂ under 2, or under 5 if that zero is sharp. The strongest peak of energy loss can lie far higher. Over 8 eV ε₁ often grazes zero, so the plasmon can be many eV wide, and another zero could have counted. Its energy hasn't been tested against measurement."], "values": {"unscreened_plasma_energy_of_free_electrons_eV": 3.89, "least_unscreened_plasma_energy_over_polarisations_eV": 2.88, "polarisation_of_plasmon_and_onset": "in the direction in which the crystal conducts best", "lowest_plasmon_eV": 12.71, "interband_onset_eV": null, "reflectance_percent": {"450 nm": 48, "550 nm": 50, "633 nm": 51, "650 nm": 51}, "permittivity_at_633_nm": {"ε1": 3.1, "ε2": 19}, "interband_ε2": {"0.5 eV": 42, "0.75 eV": 29, "1 eV": 18, "1.25 eV": 16, "1.5 eV": 19, "2 eV": 19, "3 eV": 15, "5 eV": 8.3}, "colour_CIELAB": {"L*": 76, "a*": 0, "b*": 2, "C*": 2}, "sunlight_absorbed_by_an_opaque_piece_percent": 47, "daylight_through_a_10_nm_film_percent": 25, "width_of_hyperbolic_range_eV": 0.0, "absorption_of_a_small_sphere_in_water_um2_per_um3": {"400 to 700 nm": 15, "700 to 1350 nm": 6.5}, "mean_interband_ε2_from_800_to_2500_nm": 23}, "structure": {"cell": {"a": 4.627, "b": 4.594, "c": 9.761, "beta": 102.34}, "sites": [["La", "1a", 0, 0, 0], ["La", "1b", 0.2815, 0.5, 0.4456], ["Pd", "1a", 0.8162, 0, 0.5752], ["Pt", "1b", 0.4773, 0.5, 0.8718], ["Sn", "1a", 0.3855, 0, 0.7223], ["Sn", "1a", 0.7703, 0, 0.3027], ["Sn", "1b", 0.511, 0.5, 0.1434], ["Sn", "1b", 0.9047, 0.5, 0.722]], "relaxed_in": "r²SCAN", "starting_structure": "a calculated one from the Open Quantum Materials Database"}, "ground_state": {"method": "r²SCAN", "program": "dft", "energy_above_hull_meV_per_atom": 4, "magnetic_order": "none"}, "notes_on_the_results": {"notes": ["The free electrons' plasma energy is 3.89 eV (4.3 along b, 4.3 along a and 2.9 perpendicular to the ab plane). The plasmon is given for light polarised in the direction in which the crystal conducts best. That polarisation's ε₁ first rises through zero at 1.22 eV, but with an ε₂ of 20 that is too damped to count as a plasmon. The lowest zero that is sharp, or has little loss, is the plasmon at 12.71 eV.", "For light polarised in the direction in which the crystal conducts best, the ε₂ of the transitions between bands is already over 1 at 0.3 eV, the lowest energy that is looked at, so no onset is given. A clear window, in which it stays under 1 just above the plasmon, is looked for only where the plasmon lies under 5 eV.", "At 633 nm, depending on the polarisation, the reflectance runs from 48 to 53%, a contrast of 5 points.", "The absorption of a small sphere of it in water has no strong, clear peak between 0.5 and 5 eV, but rises to 58 μm² per μm³ by 5 eV. The sphere's plasmon needs ε₁ near −3.5 and a small ε₂.", "From 2.19 eV to 3.76 eV, ε₁ is negative for one polarisation and positive for another, and that is the widest of several such stretches. But to count as hyperbolic it has to be larger in size than ε₂ in both, and no such range is 0.05 eV wide. Within that stretch it comes nearest at 2.92 eV, where ε is −0.99 + 15i along b and 1.2 + 18i at 3° from c."]}, "run_times": {"this_property": ["r²SCAN single point with independent-particle optics (8 atoms, 320 k-points, 149 bands, k·p interpolation between the k-points): 4.0 min on 4 vCPUs (AMD EPYC)."]}}